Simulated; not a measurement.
{"formula": "As2O3", "space_group": "P2_1/c", "property": "the gap in a hybrid whose exact exchange follows the crystal's screening at every distance", "method": {"name": "a range-separated dielectric-dependent hybrid, starting from the crystal as relaxed in r²SCAN+rVV10", "program": "dft", "run_in": "DD-RSH-CAM with spin–orbit coupling", "in_general": "DD-RSH-CAM (Chen et al., 2018, Phys. Rev. Materials 2, 073803) has full exact exchange at short range, and at long range a share 1/ε∞, by r²SCAN. Elements beyond Ni bring spin–orbit coupling, except beside some lanthanides. Zero-point motion is omitted. On 37 semiconductors without O or Cu, at measured cells, its mean error was 0.16 eV, and plain HSE06's 0.22. Many oxides' gaps are 0.5 to 1 eV too wide. The DFT code gives the permittivity, the screening and the levels. Our own scripts fit the range, and find the band edges, taking levels between the k-mesh's points from a like hybrid of shorter range."}, "structure": {"cell": {"a": 4.525, "b": 12.846, "c": 6.68, "beta": 127.92}, "sites": [["As", "4e", 0.1551, 0.1481, 0.1493], ["As", "4e", 0.2852, 0.099, 0.7412], ["O", "4e", -0.0005, 0.5998, 0.6564], ["O", "4e", 0.1408, 0.2177, 0.5678], ["O", "4e", 0.313, 0.6399, 0.4491]], "relaxed_in": "r²SCAN+rVV10", "starting_structure": "a measured one from the Crystallography Open Database"}, "values": {"band_gap_by_DD-RSH-CAM_in_eV": 6.19, "excess_of_the_least_direct_gap_over_the_band_gap_by_DD-RSH-CAM_in_eV": 0.25, "electronic_permittivity_by_r²SCAN": 3.82, "inverse_range_of_the_screening_in_Å⁻¹": 1.3}, "notes_on_the_results": {"notes": ["The DFT code calculated the crystal as relaxed in r²SCAN+rVV10, with no atom moved, and made its orbitals self-consistent in the dielectric-dependent hybrid DD-RSH-CAM. Here its share of exact exchange falls from 100% at short range to 26.2% at long range, and the rest is PBE's. The share is half way down when two electrons are 0.37 Å apart.", "The share at long range is the inverse of the electronic permittivity, which by perturbation theory in r²SCAN is 3.82, the mean of the principal values 3.61, 3.76 and 4.09.", "The inverse range, μ = 1.30 Å⁻¹, is fitted to the screening, as calculated at 1288 wavevectors in the random-phase approximation on r²SCAN's bands.", "Band gap in DD-RSH-CAM, with spin–orbit coupling: 6.19 eV, indirect, from a point near k = (0.08, 0, 0.09) to a point near k = (0.37, 0, −0.62). The least direct gap is 6.44 eV, at a point near k = (0.37, 0, −0.62). Without the coupling the band gap is 6.20 eV. Here k is in the reciprocal axes of the conventional cell."]}, "run_times": {"this_calculation": ["r²SCAN DFPT permittivity and Born charges with their ground state (20 atoms, 30 k-points, 288-point k-mesh for the field's response in a reduced basis): 3.8 min on 16 vCPUs (AMD EPYC).", "RPA@r²SCAN dielectric matrix at one q-point with its ground state (20 atoms, 4 k-points, 1,278 empty bands, 150 eV screening cutoff): 39 s on 16 vCPUs (AMD EPYC).", "DD-RSH-CAM single point (20 atoms, 16 k-points): 43 s on 16 vCPUs (AMD EPYC).", "DD-RSH-CAM's screened stand-in single point with band energies (20 atoms, 16 k-points, bands at 9 k-points): 1.7 min on 16 vCPUs (AMD EPYC).", "r²SCAN+SOC single point with band energies (20 atoms, 20 k-points, with a search for the band edges over many further k-points): 15 min on 16 vCPUs (Intel Xeon).", "DD-RSH-CAM+SOC single point (20 atoms, 16 k-points): 8.5 min on 16 vCPUs (AMD EPYC).", "DD-RSH-CAM's screened stand-in+SOC single point with band energies (20 atoms, 16 k-points, bands at 3 k-points): 13 min on 32 vCPUs (AMD EPYC).", "Together these used 15 vCPU-hours."]}}